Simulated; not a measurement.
{"step": "Rh(acac)(CO)2* → Rh(CH3C(O)CHC(CH2)O)(CO)2* + H*", "covered_by": "Si*, 8 in the cell, or 4.5 a nm²", "abbreviations": {"acac": "acetylacetonate, C5H7O2"}, "face": "Rh(211)", "about": "Part of a network of reactions for the thermal atomic layer deposition of Rh on itself. The slab was cut from the crystal at rev-vdW-DF2's lattice (a = 3.811 Å), and is 8.4 Å thick, with its lowest 50% of atoms held. It has (111) terraces three atoms wide, between (100) steps. In rev-vdW-DF2's tests of this slab with Cl, CO and an adatom, a finer k-mesh than the energies' moved an energy of adsorption by up to 0.02 eV (1.3%), a wider cell (where the site was the same) by 0.006 eV (0.4%), and more held layers by 0.03 eV (1.7%), where the percentages are of those energies' mean size. The clean slab has no moment in rev-vdW-DF2, but r²SCAN+rVV10 has a magnetic state that is 2 meV an atom lower, which isn't used.", "method": "Plane-wave PAW DFT in our DFT code. rev-vdW-DF2 made the structures and vibrations, from starts that learned potentials proposed, and r²SCAN+rVV10, optB88-vdW and RPBE are single points on those structures. optB88-vdW is close kin to rev-vdW-DF2, so their agreement shows little. RPBE has no dispersion, so it binds large fragments too weakly, to the slab and to each other. A star marks what is adsorbed. Energies are electronic, with no zero-point energy unless they say so. PET-MAD ran with D3 dispersion. The slab is Rh120, with its lowest 60 atoms held, in a cell of 1.78 nm² by 25 Å, with a dipole correction. Its k-mesh is 2×2 shifted for structures and 2×2 shifted for energies, which are extrapolated from a Gaussian smearing of 0.2 eV. Each energy had a search for lower electronic states. rev-vdW-DF2's also tested for a magnet, and the other methods have spin only where it found one. In a bond or a structure the slab's atoms are marked (s) and the layer's (l), and z is from the slab's highest atom under the layer alone. Atoms count as bonded within 1.22 times the sum of their covalent radii plus 0.1 Å, and hollows of different stacking aren't told apart. Wavenumbers are with the slab held still, so by the reduced mass the stretch of a bond to one of its atoms is too low, by up to about half where that atom is much the lighter. The layer is held still too, so the stretch of a heavy atom's bond to one of its light atoms can be several times too low. The layer serves as the surface. Its atoms stay near their places in the lowest arrangement found in which all touch the slab, and none of the slab's moves by over about 1.8 Å. Each energy is taken against that layer alone. Whatever the equation names is added to the whole layer. Whether such a layer would form, or last at a process's temperature, isn't tested here. Each reactant and product is at its lowest found, in a cell of its own with the whole layer.", "the_layer_alone_in_rev-vdW-DF2": {"copies_by_their_bonds": {"Si to 5 Rh": 8}, "contacts_of_bonding_length_between_copies": {"Si–Si": 6}}, "search": "The learned potential PET-MAD began 18 scans and 40 guesses with the bonds half made, and refined the lowest. Another search began from a low pose of Rh(acac)(CO)2* that DFT had relaxed, and DFT also tried pulling that apart. DFT tried only the lowest few paths, and a lower one may exist. Moves between sites are taken to be faster than the step.", "known_errors": ["Against 15 barriers of small molecules on Ru, Rh, Ir and NiAl, derived from measurements (three are those of functionals that match molecular beams, one of them RPBE), the mean absolute error was 0.41 eV (46% of the mean size) in rev-vdW-DF2, 0.50 (55%) in r²SCAN+rVV10, 0.35 (39%) in optB88-vdW and 0.16 (18%) in RPBE. On average rev-vdW-DF2 put the 7 from the gas 0.56 eV (77%) too low, the 5 splittings on the surface 0.29 eV (31%) too low and the 3 recombinations 0.28 eV (22%) too high. In rev-vdW-DF2, 29 differences between them of over 0.2 eV (0.87 on average) were 58% off, and 86% had the right sign. So rev-vdW-DF2 missed our pass mark (0.2 eV and 25%, with differences under 50% off and 85% right in sign). RPBE met it. Trends between faces are barely tested. No measured case had a halogen, a precursor or a large ligand, or was on Mo or a silicide.", "In all 26 whole reactions that were checked against tabulated enthalpies (of metal halides, carbonyls and RuO₄), all four methods put the way from the gaseous precursor to the film too far uphill, by a mean 1.6 to 1.9 eV a molecule (47% to 57% of the mean size). Their spread doesn't show this error, and how it's shared among the steps is unknown.", "That check is of clean faces. Among spectators only two values were checked, water's binding among O on Ru and CO's barrier to burning among O on Rh (with 0.44 of a layer, against the measured 0.5), and the mean absolute error was 0.18 eV (20% of the mean size) in rev-vdW-DF2, 0.33 (37%) in r²SCAN+rVV10, 0.18 (21%) in optB88-vdW and 0.27 (30%) in RPBE. These are too few for a pass.", "A lower arrangement may exist. A fragment that is no step's reactant has seldom had such a start.", "Of 161 random states and tops on covered faces, a search twice as long from another seed found one lower by over 0.1 eV for 29 (18%), by 1.12 eV at most, and only a higher one for 25. It found one for 1 of the 2 that had none.", "In 14 random cases with no spin in the narrower cells, VASP's r²SCAN+rVV10 gave the saddles' heights over their two ends within 0.008 eV of this program's on average (1.0% of their mean size), and 0.04 eV at worst."], "outcome": "The top is a saddle that was converged on DFT's forces, with a negative curvature along its mode. DFT relaxations from its two sides gave the structures before and after it. Those could stop at 0.05 eV/Å, so either may be a shelf and no true minimum.", "top_above_the_reactants_eV": {"covered": {"rev-vdW-DF2": 0.63, "r²SCAN+rVV10": 0.63, "optB88-vdW": 0.71, "RPBE": 0.79, "range": "0.16 eV, 23% of their mean size (0.08 eV without RPBE)"}, "clean": {"rev-vdW-DF2": 0.53, "r²SCAN+rVV10": 0.47, "optB88-vdW": 0.67, "RPBE": 0.84}}, "top_above_the_free_molecule_eV": {"covered": {"rev-vdW-DF2": -2.95, "r²SCAN+rVV10": -3.7, "optB88-vdW": -2.73, "RPBE": 0.06, "range": "3.76 eV, 159% of their mean size (0.97 eV without RPBE)", "signs": "differ, but only by RPBE's"}, "clean": {"rev-vdW-DF2": -3.59, "r²SCAN+rVV10": -4.3, "optB88-vdW": -3.4, "RPBE": -0.84}}, "rise_of_the_top_from_the_clean_face_eV": {"rev-vdW-DF2": 0.65, "r²SCAN+rVV10": 0.6, "optB88-vdW": 0.67, "RPBE": 0.91, "range": "0.31 eV, 44% of their mean size (0.07 eV without RPBE)", "signs": "agree"}, "rates": {"about": "By transition-state theory, at kT/h over the highest in free energy of the top and the two sides, with no tunnelling, diffusion or count of equivalent paths. Where two fragments meet, a constant is per site, and is to be multiplied by both coverages. The adsorbate's atoms vibrate harmonically on a rigid slab, with imaginary modes and those under 50 cm⁻¹ raised to that, which understates the entropy of what is loosely bound. They leave out the layer's own vibrations and the entropy of its arrangements. The products apart have no energy here, so no rise to them is counted.", "°C": [200, 300, 400], "forward": {"rev-vdW-DF2_zero_point_change_to_the_top_eV": -0.14, "rev-vdW-DF2_prefactor_over_the_top_at_300_°C_per_s": "3.0e+12", "log10_rate_constant_per_s": {"rev-vdW-DF2": [7.3, 8.2, 8.9], "r²SCAN+rVV10": [7.3, 8.2, 8.9], "optB88-vdW": [6.4, 7.5, 8.3], "RPBE": [5.5, 6.8, 7.7], "range": [1.8, 1.4, 1.2], "range_without_RPBE": [0.9, 0.7, 0.6]}}, "from_the_gas": {"about": "Of an ideal gas that is trapped at every collision, and then either leaves or takes this step, on 15 sites a nm².", "collisions_per_site_and_s_at_10_Pa": [5000.0, 4600.0, 4200.0], "log10_chance_per_collision": {"rev-vdW-DF2": [0.0, 0.0, 0.0], "r²SCAN+rVV10": [0.0, 0.0, 0.0], "optB88-vdW": [0.0, 0.0, 0.0], "RPBE": [-6.3, -6.4, -6.5], "range": [6.3, 6.4, 6.5], "range_without_RPBE": [0.0, 0.0, 0.0]}}}, "in_rev-vdW-DF2": {"apart": {"Rh(acac)(CO)2*": "Rh to 3 Rh and 1 Si; C to 1 Rh (×3); O to 1 Si; O to 1 Rh; C to 2 Rh"}, "along_the_path": {"before": {"eV_against_the_top_on_the_structures_mesh": -0.63, "parting_C11–H13_Å": 1.1, "bonded": "Rh to 3 Rh and 1 Si; C to 1 Rh (×3); O to 1 Si; O to 1 Rh; C to 2 Rh"}, "top": {"eV_against_the_top_on_the_structures_mesh": 0.0, "parting_C11–H13_Å": 1.54, "bonded": "Rh to 3 Rh and 1 Si; C to 1 Rh (×4); O to 1 Si; H to 1 Rh; O to 1 Rh; C to 2 Rh"}, "after": {"eV_against_the_top_on_the_structures_mesh": -0.78, "parting_C11–H13_Å": 2.61, "bonded": "Rh to 3 Rh and 1 Si; C to 1 Rh (×4); O to 1 Si; H to 3 Rh; O to 1 Rh; C to 2 Rh"}}, "at_the_top": {"bonds_to_the_slab_Å": {"Rh1–Si(l)": [2.37], "Rh1–Rh(s)": [2.65, 2.93, 3.07], "C6–Rh(s)": [2.13], "O7–Si(l)": [1.69], "C8–Rh(s)": [2.2], "C10–Rh(s)": [2.52], "C11–Rh(s)": [2.26], "H13–Rh(s)": [1.64], "O15–Rh(s)": [2.04], "C16–Rh(s)": [2.04, 2.12]}, "own_bonds_Å": {"C2–C6": 1.52, "C6–O7": 1.45, "C6–C8": 1.51, "C8–C10": 1.42, "C10–C11": 1.47, "Rh1–O15": 2.13, "C10–O15": 1.33, "Rh1–C16": 2.08, "C16–O17": 1.19, "Rh1–C18": 1.86, "C18–O19": 1.15}, "bader_charge_e": -1.5, "bader_charges_e": {"Rh1": 0.28, "C2": 0.01, "C6": 0.37, "O7": -1.28, "C8": -0.08, "C10": 0.61, "C11": -0.1, "O15": -1.09, "C16": 0.71, "O17": -1.07, "C18": 0.99, "O19": -1.1}, "work_function_eV": {"the_layer_alone": 5.2, "with_it": 4.99}, "wavenumbers_cm-1": "946i 44 58 73 99 103 128 139 151 167 207 226 249 272 282 304 309 332 344 348 370 382 403 406 449 472 478 510 581 619 666 740 801 828 894 938 991 1024 1035 1104 1120 1178 1284 1340 1375 1381 1409 1417 1702 1857 1999 2810 2922 2954 3010 3029 3065", "structure_Å": "Rh1 0.00 0.00 1.40; C2 3.75 -3.80 2.30; H3 4.85 -3.84 2.13; H4 3.60 -3.65 3.39; H5 3.32 -4.76 2.02; C6 3.11 -2.64 1.55; O7 1.69 -2.66 1.83; C8 3.86 -1.37 1.90; H9 4.63 -1.47 2.67; C10 3.28 -0.08 1.72; C11 3.77 1.20 2.25; H12 2.97 1.72 2.81; H13 3.53 2.42 1.34; H14 4.69 1.16 2.84; O15 2.11 -0.02 1.10; C16 -1.89 -0.86 1.58; O17 -2.57 -1.05 2.54; C18 -0.05 0.54 3.17; O19 -0.13 0.92 4.26; Rh(s) 0.15 0.87 -1.54; Rh(s) -2.17 0.48 -0.04; Rh(s) -1.48 -2.13 0.04; Si(l) -0.28 2.12 0.39; Rh(s) 3.17 -2.65 -0.58; Si(l) 0.73 -2.93 0.47; Rh(s) 5.07 -0.87 0.14; Rh(s) 4.60 1.85 0.24; Rh(s) 2.62 0.05 -0.87"}}, "doubts": ["Some of these results are doubtful; see the notes after them."], "notes_on_the_results": {"doubts": ["In rev-vdW-DF2 1 of 4 starts of Rh(acac)(CO)2* on the clean face didn't stay as they were. The lowest of those became Rh(CO)2* + acac*, 0.12 eV above the given state, which may be short-lived."]}, "run_times": ["a search for a fragment's layers with the learned potential PET-MAD (162 atoms): 6,352 s on 16 vCPUs (Intel Xeon).", "anneals by molecular dynamics, and relaxations with a learned potential, and not DFT (128 atoms): 90 s on one shared H100.", "relaxations with a learned potential, and not DFT (128 atoms): 1 s on one shared H100.", "rev-vdW-DF2 relaxation of a slab in our DFT code, 4 runs (128 atoms): 144 to 336 s each on 16 vCPUs (AMD EPYC, Intel Xeon).", "rev-vdW-DF2 single point on a slab in our DFT code, with a search for lower electronic states, 3 runs (128 to 147 atoms): 179 to 2,176 s each on 16 vCPUs (AMD EPYC, Intel Xeon).", "a search for a fragment's poses with the learned potential PET-MAD (147 atoms): 4,737 s on 16 vCPUs (Intel Xeon).", "a search for a step's saddles with the learned potential PET-MAD, 2 runs (147 atoms): 917 to 1,310 s each on 16 vCPUs (AMD EPYC, Intel Xeon).", "rev-vdW-DF2 search for a saddle and its ends in our DFT code, with the learned potential PET-MAD choosing the steps, 3 runs (147 atoms): 2,091 to 6,779 s each on 16 vCPUs (AMD EPYC, Intel Xeon).", "r²SCAN+rVV10 single point on a slab in our DFT code, with a search for lower electronic states, 2 runs (128 to 147 atoms): 327 to 485 s each on 16 vCPUs (AMD EPYC, Intel Xeon).", "optB88-vdW single point on a slab in our DFT code, with a search for lower electronic states, 2 runs (128 to 147 atoms): 111 to 241 s each on 16 vCPUs (Intel Xeon).", "RPBE single point on a slab in our DFT code, with a search for lower electronic states, 2 runs (128 to 147 atoms): 79 to 83 s each on 16 vCPUs (AMD EPYC).", "rev-vdW-DF2 force constants of an adsorbate by finite differences in our DFT code, 4 runs (147 atoms): 3,178 to 6,618 s each on 16 vCPUs (Intel Xeon)."]}